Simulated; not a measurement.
{"formula": "Cs2PtBr3Cl", "space_group": "Amm2", "property": "effective masses", "method": {"name": "r²SCAN+rVV10 without spin–orbit coupling or phonons, as the bare bands' conductivity masses, averaged over each edge's carriers at 300 K", "program": "The DFT code and BoltzTraP2 26.3.1"}, "notes": ["A carrier's mass is the harmonic mean over directions.", "The distance to the next band is the least at one k-point, among the states within 0.1 eV of the edge.", "A density-of-states mass gives the effective density of states at 300 K, and can lie under the conductivity mass where a band isn't parabolic.", "Spin–orbit coupling on its heavy atoms can change the masses markedly.", "Coordinates of k are in the reciprocal axes of the conventional cell.", "The remaining notes are on the crystal's structure and ground state.", "In our tests on compounds of Rh, Ir, Pd, Pt or Au with oxygen or a halogen, the gap in r²SCAN+rVV10 was typically 30 to 50% narrower than HSE06's, which may itself be too wide.", "With spin–orbit coupling a gap in r²SCAN+rVV10 is usually too narrow, so it needn't be nearer the real one than the gap without."], "caution": "Some of these results are doubtful; see the notes after them.", "values": {"electron_mass_mₑ": 0.91, "electron_masses_by_direction_mₑ": {"along b": 0.57, "along c": 0.68, "along a": 14}, "electron_density_of_states_mass_mₑ": 1.5, "effective_density_of_conduction_states_at_300_K_per_cm3": 4.8e+19, "conduction_bottom_at": "zone-boundary point k = (0, 0, 1)", "distance_to_the_next_conduction_band_eV": 2.87, "hole_mass_mₑ": 11, "hole_masses_by_direction_mₑ": {"along a": 5.8, "along c": 20, "along b": 22}, "hole_density_of_states_mass_mₑ": 8.9, "effective_density_of_valence_states_at_300_K_per_cm3": 6.7e+20, "valence_top_at": "zone-boundary point k = (0, 0, 1)", "distance_to_the_next_valence_band_eV": 0.0}, "structure": {"cell": {"a": 4.845, "b": 10.351, "c": 10.877}, "sites": [["Cs", "4d", 0, 0.2398, 0], ["Pt", "2b", 0.5, 0, 0.2504], ["Br", "2b", 0.5, 0, 0.4749], ["Br", "4e", 0.5, 0.2371, 0.2498], ["Cl", "2b", 0.5, 0, 0.0365]], "relaxed_in": "r²SCAN+rVV10", "starting_structure": "a calculated one from the Open Quantum Materials Database"}, "ground_state": {"method": "r²SCAN+rVV10", "program": "dft", "energy_above_hull_meV_per_atom": 66, "magnetic_order": "none"}, "notes_on_the_results": {"on_the_method": {"known_error": "We have no test on bands as narrow as its holes', whose masses depend strongly on the functional, and whose real carriers often hop as small polarons."}}, "run_times": {"this_property": ["r²SCAN+rVV10 single point with band energies (7 atoms, 45 k-points, bands at 46 k-points): 21 s on 4 vCPUs (Intel Xeon).", "r²SCAN+rVV10 single point with band energies, 4 runs (7 atoms, 45 k-points): from 18 s (bands at 255 k-points) to 26 s (bands at 173 k-points) on 16 vCPUs (Intel Xeon), summing to 90 s.", "BoltzTraP2, band interpolation and Boltzmann transport (7 atoms, 5 bands, 442 irreducible k-points): 3 s on 4 vCPUs (AMD EPYC).", "Together these used 26 vCPU-minutes."]}}